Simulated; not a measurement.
{"series": "Knocking Hf, kicked with any ligands of its own, off bare amorphous HfO₂, along the normal, after a modification (O replaced by 2 F)", "what_changes": "the coverage, and with it the site", "about": "These values are gathered from the members' own records, and the series may have further members that aren't given here. A pair of members is compared in the methods that have both. The methods disagree on it if two put it in opposite orders, each by more than any stated margin, and it's otherwise too close to tell if one is within that margin. Signs are counted likewise. A percentage is null where the mean size is within the margin. Agreement between methods doesn't show that they're right.", "quantities": [{"quantity": "the least kick that takes it off, in eV", "methods_and_checks": ["Molecular dynamics in r²SCAN in VASP, on few k-points, with each threshold found to within 3%. Where surfaces are compared, each has one site, chosen for its few bonds to the host, and beside a foreign atom if any is. It needn't be the easiest site. A group's atoms all get the same velocity, and the threshold for a recoil of just one of them could be quite different. A sample was searched again in other functionals. Three thresholds in r²SCAN were checked against electron-beam damage. A threshold's largest part is the energy to free an atom, which was checked by 24 elements' cohesive energies, without zero-point or spin–orbit terms. In r²SCAN those are a mean of 0.36 eV (6%) off, and the differences between elements 0.51 eV (25%), of which 94% have the right sign. The three thresholds meet the marks that were set beforehand, and those differences miss theirs, of 20%. Neither check has a surface of this sort, so it's unchecked."], "members": [{"member": "none: Hf from atom 83, with 5 bonds to O", "note": "HfO₂ leaves. After a weaker kick it comes back while moving fast sideways, and might then bounce off. Its own record lists doubts.", "r²SCAN": 19.0}, {"member": "1 in the cell, or 0.8 per nm²: Hf from atom 81, with 6 bonds to F and O", "note": "HfFO₂ leaves. Its own record lists doubts.", "r²SCAN": 19.1}, {"member": "3 in the cell, or 2.5 per nm²: HfF from atom 63, with 4 bonds to F and O", "note": "HfF₃O leaves. Its own record lists doubts.", "r²SCAN": 16.6}, {"member": "6 in the cell, or 5.0 per nm²: HfF from atom 78, with 5 bonds to F", "note": "HfF₅ leaves. Its own record lists doubts.", "r²SCAN": 14.4}, {"member": "9 in the cell, or 7.5 per nm²: HfF from atom 61, with 6 bonds to F", "note": "HfF₄ leaves. Its own record lists doubts.", "r²SCAN": 8.58}]}, {"quantity": "the frozen removal energy, in eV", "methods_and_checks": ["In VASP, on few k-points. The energy to take the kicked atoms far away with every atom frozen, theirs and the slab's, as single points on the r²SCAN structure. The slab and the free atoms are each neutral, and each the lowest that a few starting spins led to. The other methods start from r²SCAN's electronic states, and only rVV10 has long-range dispersion. Nothing relaxes, so it's more than a desorption energy. It can't be measured."], "members": [{"member": "none: Hf from atom 83, with 5 bonds to O", "note": "Its own record lists doubts.", "r²SCAN": 23.36, "r²SCAN+rVV10": 23.67, "PBEsol": 23.52, "RPBE": 21.24, "HSE06": 23.29}, {"member": "1 in the cell, or 0.8 per nm²: Hf from atom 81, with 6 bonds to F and O", "note": "Its own record lists doubts.", "r²SCAN": 24.62, "r²SCAN+rVV10": 24.89, "PBEsol": 24.88, "RPBE": 22.48, "HSE06": 24.52}, {"member": "3 in the cell, or 2.5 per nm²: HfF from atom 63, with 4 bonds to F and O", "note": "Its own record lists doubts.", "r²SCAN": 19.51, "r²SCAN+rVV10": 19.78, "PBEsol": 19.34, "RPBE": 17.45, "HSE06": 19.74}, {"member": "6 in the cell, or 5.0 per nm²: HfF from atom 78, with 5 bonds to F", "note": "Its own record lists doubts.", "r²SCAN": 22.02, "r²SCAN+rVV10": 22.29, "PBEsol": 21.15, "RPBE": 19.26, "HSE06": 22.74}, {"member": "9 in the cell, or 7.5 per nm²: HfF from atom 61, with 6 bonds to F", "note": "Its own record lists doubts.", "r²SCAN": 22.72, "r²SCAN+rVV10": 23.01, "PBEsol": 21.75, "RPBE": 19.75, "HSE06": 23.46}], "agreement": {"margin": 0.1, "all methods": {"on_each_member's_sign": {"agree": 5, "disagree": 0}, "on_each_pair's_order": {"agree": 9, "disagree": 1}}, "r²SCAN+rVV10 against r²SCAN": {"on_each_member's_sign": {"agree": 5, "disagree": 0}, "on_each_pair's_order": {"agree": 10, "disagree": 0}, "mean_difference": 0.282, "mean_absolute_difference_as_percent_of_the_mean_size": 1.3, "mean_absolute_difference_in_changes_between_members_as_percent_of_their_mean_size": 0.9}, "PBEsol against r²SCAN": {"on_each_member's_sign": {"agree": 5, "disagree": 0}, "on_each_pair's_order": {"agree": 10, "disagree": 0}, "mean_difference": -0.318, "mean_absolute_difference_as_percent_of_the_mean_size": 2.2, "mean_absolute_difference_in_changes_between_members_as_percent_of_their_mean_size": 30.2}, "RPBE against r²SCAN": {"on_each_member's_sign": {"agree": 5, "disagree": 0}, "on_each_pair's_order": {"agree": 10, "disagree": 0}, "mean_difference": -2.41, "mean_absolute_difference_as_percent_of_the_mean_size": 10.7, "mean_absolute_difference_in_changes_between_members_as_percent_of_their_mean_size": 21.3}, "HSE06 against r²SCAN": {"on_each_member's_sign": {"agree": 5, "disagree": 0}, "on_each_pair's_order": {"agree": 9, "disagree": 1}, "mean_difference": 0.304, "mean_absolute_difference_as_percent_of_the_mean_size": 1.7, "mean_absolute_difference_in_changes_between_members_as_percent_of_their_mean_size": 21.4}}}]}